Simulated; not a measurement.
{"formula": "Co4Sb3As", "space_group": "Pmm2", "property": "electric field gradients and quadrupole couplings", "method": {"name": "r²SCAN", "program": "dft", "known_error": "In our tests on 74 crystals, none a known magnet or with a U, 83 quadrupole couplings lay typically 10% from the measured ones, but small ones can be far off, and in four salts with nearly degenerate d orbitals Fe's Mössbauer splittings were mostly 1.6 to 3 times too large."}, "notes": ["The gradients are for atoms at rest. Vzz is the tensor's principal value of largest size. A coupling is the size of eQVzz/h, for the isotope's tabulated quadrupole moment Q (Stone, IAEA, INDC(NDS)-0833, 2021). A site's number counts its element's sites in the structure's order.", "Spin–orbit coupling is left out, which can move the gradients at and beside Sb. In our tests it moved some heavy elements' by next to nothing, and Bi's in Bi₂Se₃ by over half.", "The gradients are those of the magnetic state, whose order, uneven filling of the orbitals or slight distortion can give a site a gradient or an asymmetry that the structure's symmetry forbids. Where it makes a site's atoms differ, the largest is given. An NQR line leaves out the hyperfine field of that order, which would split it.", "The remaining notes are on the crystal's structure and ground state.", "r²SCAN puts the magnetic metals Cr, Fe and Co too low in energy beside many of their compounds, so one that has been made can seem unstable, most of all where that element is among its competing phases.", "r²SCAN can give a metal moments that are too large, or that the real one lacks, and can choose the wrong order."], "caution": "Some of these results are doubtful; see the notes after them.", "values": {"sites": {"Co1": {"Vzz_1e21_V_per_m2": -1.08, "asymmetry": 0.02, "isotope": "59Co", "quadrupole_coupling_size_MHz": 10.9, "highest_NQR_line_MHz": 2.34}, "Co2": {"Vzz_1e21_V_per_m2": 1.41, "asymmetry": 0.87, "isotope": "59Co", "quadrupole_coupling_size_MHz": 14.4, "highest_NQR_line_MHz": 2.83}, "Sb1": {"Vzz_1e21_V_per_m2": 9.08, "asymmetry": 0.44, "isotope": "121Sb", "quadrupole_coupling_size_MHz": 119, "highest_NQR_line_MHz": 34.5}, "Sb2": {"Vzz_1e21_V_per_m2": 12.6, "asymmetry": 0.18, "isotope": "121Sb", "quadrupole_coupling_size_MHz": 166, "highest_NQR_line_MHz": 49.4}, "Sb3": {"Vzz_1e21_V_per_m2": 10.5, "asymmetry": 0.08, "isotope": "121Sb", "quadrupole_coupling_size_MHz": 138, "highest_NQR_line_MHz": 41.2}, "As": {"Vzz_1e21_V_per_m2": 5.29, "asymmetry": 0.09, "Vzz_axis": "along b", "isotope": "75As", "quadrupole_coupling_size_MHz": 39.8, "highest_NQR_line_MHz": 19.9}}}, "structure": {"cell": {"a": 3.805, "b": 5.131, "c": 6.545}, "sites": [["Co", "2g", 0, 0.2599, 0], ["Co", "2h", 0.5, 0.2546, 0.477], ["Sb", "1a", 0, 0, 0.3252], ["Sb", "1b", 0, 0.5, 0.6538], ["Sb", "1c", 0.5, 0, 0.8219], ["As", "1d", 0.5, 0.5, 0.1589]], "relaxed_in": "r²SCAN", "starting_structure": "a calculated one from the Open Quantum Materials Database"}, "ground_state": {"method": "r²SCAN", "program": "dft", "energy_above_hull_meV_per_atom": 93, "magnetic_order": "antiferromagnetic"}, "notes_on_the_results": {"notes": ["By Löwdin's projections, As's p orbital along the axis of Vzz holds 1.19 electrons, and the two across it 1.25 each on average. These counts move charge from anions to cations, so they compare only between sites with like neighbours, and to about 0.03 electron. In our tests an imbalance of under 0.2 electron followed the gradient poorly.", "At Co1, Co2, Sb1, Sb2 and Sb3, a coarser mesh of k-points may change the gradient by up to a quarter, or by 0.04 × 10²¹ V/m² where it is small.", "Where the asymmetry is near 1, Vzz's sign and axis say little."]}, "run_times": {"this_property": ["r²SCAN single point with electric field gradients, 2 runs (16 atoms, spin-polarised): 70 s (360 k-points) and 2.5 min (864 k-points) on 16 vCPUs (AMD EPYC).", "r²SCAN single point (16 atoms, 360 k-points, spin-polarised): 88 s on 16 vCPUs (AMD EPYC).", "Together these used 82 vCPU-minutes."]}}